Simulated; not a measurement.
{"formula": "Sn", "space_group": "Im-3m", "property": "band gap", "method": {"name": "HSE06, without phonons or spin–orbit coupling", "program": "dft", "known_error": "In our tests HSE06 closed several narrow gaps, of up to 0.3 eV, and an optical one of 0.75 eV. A zero can also be false where the real crystal has a lower symmetry."}, "notes": ["The remaining notes are on the crystal's structure and ground state.", "r²SCAN puts grey tin, the reference for Sn, about 0.1 eV per atom too far below white tin, the metal (against the real difference in Mehl et al., arXiv:2010.07168). So a metal's formation energy can be about 0.1 eV too high for each Sn atom, as our fit to measured intermetallics also finds, with a wide scatter. That changes its energy above the hull only where elemental Sn is a competing phase."], "caution": "The crystal's structure or ground state is in some doubt; see the notes after the results.", "values": {"band_gap_eV": 0.0, "band_gap_with_spin_orbit_eV": null}, "measured": ["Measured on Sn (α): band gap 0.0 eV (300 K, direct).", "Measured on Sn (α, Fd-3m): band gap 0.0 eV (300 K).", "Measured on Sn (α (gray tin), Fd-3m): band gap 0.0 eV (zero-gap)."], "structure": {"cell": {"a": 3.772}, "sites": [["Sn", "2a", 0, 0, 0]], "relaxed_in": "r²SCAN", "starting_structure": "a calculated one from the Materials Project"}, "ground_state": {"method": "r²SCAN", "program": "dft", "energy_above_hull_meV_per_atom": 246, "band_gap_eV": 0.0, "band_gap_with_spin_orbit_eV": 0.0, "magnetic_order": "none"}, "notes_on_the_results": {"notes": ["HSE06 with spin–orbit coupling wasn't run, since so plain a metal would have no gap with it either.", "The remaining notes are on the crystal's structure and ground state.", "Another structure of this formula, a measured one (COD 9008568) in space group Fd-3m, lies 246 meV per atom below the crystal."]}, "run_times": {"this_property": ["HSE06 single point with band energies (1 atom, 8×8×8 k-mesh, bands at 7 k-points): 14 s on 16 vCPUs (AMD EPYC)."]}}